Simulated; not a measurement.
{"formula": "Ba3SrCa2Mo2O12", "space_group": "P-4m2", "property": "orbital make-up of the electronic states", "method": {"name": "r²SCAN, with Löwdin's projections of the states", "program": "our DFT code", "known_error": "In our tests on 61 crystals, our DFT code and VASP agreed within 0.05 eV on a centre and 1 point on a share nine times in ten, but another choice of orbitals often changes a share by 10 to 60% of itself, and typically moves a centre by 0.1 eV, or by 0.3 for an early metal's d and 0.7 for a metal's p."}, "notes": ["Our DFT code projects the states on free atoms' orbitals, made orthogonal by Löwdin's method, and our own script averages over energy, so counts and shares are approximate.", "A shell's centre is the mean energy of the middle 80% of its filled states, over all its element's atoms, and its marks are the means around their 10% and 90% points. Its count includes its share of the bonds, so a formally empty shell has one too.", "What a shell has below the lowest energy that is counted, as in the 2s bands of N, O and F, is left out, so its count can be short.", "Energies are from the valence-band top, and states are counted down to −12 eV, or −17 for Ba 5p. A shell may have gaps between its marks, so its centre is a mean and needn't be a level. Weight in a distant band can pull a mark far out, and the centre too.", "The shares of the highest filled and the lowest empty state are means over any states that are degenerate with them. Those within 0.3 eV can differ, since a flatter band nearby can outweigh that state.", "The rest of the states lies in shells that aren't named, such as most elements' outer s, or in no orbital, as between the atoms. Most metals' empty p shells aren't projected on, so their neighbours' counts and shares take in part of that weight.", "The empty d shells of Ba, Sr and Ca are projected on for the shares, and not for the counts.", "The d shells of Ba, Sr and Ca are wide enough to take in part of the neighbours' states, so their weight in the filled states can be too high.", "These states are calculated without spin–orbit coupling, which would split Ba 5p.", "The remaining notes are on the crystal's structure and ground state.", "The gap in r²SCAN is typically 20 to 30% too narrow, by our tests."], "values": {"filled_shells": {"Ba 5p": {"electrons_per_atom": 5.9, "centre_eV": -10.83, "lower_mark_eV": -11.1, "upper_mark_eV": -10.2}, "Mo 4d": {"electrons_per_atom": 3.3, "centre_eV": -3.98, "lower_mark_eV": -4.4, "upper_mark_eV": -3.6}, "O 2p": {"electrons_per_atom": 5.1, "centre_eV": -1.8, "lower_mark_eV": -4.1, "upper_mark_eV": -0.4}}, "shares_within_0.3_eV_of_the_valence_band_top_percent": {"O 2p": 97, "Ba 5d": 1, "the rest": 1}, "shares_within_0.3_eV_of_the_conduction_band_bottom_percent": {"Mo 4d": 61, "O 2p": 18, "Ca 3d": 8, "Ba 5d": 7, "Sr 4d": 2, "the rest": 4}, "shares_of_the_highest_filled_state_percent": {"O 2p": 99, "the rest": 1}, "shares_of_the_lowest_empty_state_percent": {"Mo 4d": 64, "O 2p": 12, "Ba 5d": 10, "Ca 3d": 9, "Sr 4d": 1, "the rest": 4}}, "structure": {"cell": {"a": 5.909, "c": 8.354}, "sites": [["Ba", "1a", 0, 0, 0], ["Ba", "1b", 0.5, 0.5, 0], ["Ba", "1c", 0.5, 0.5, 0.5], ["Sr", "1d", 0, 0, 0.5], ["Ca", "2g", 0, 0.5, 0.2493], ["Mo", "2g", 0, 0.5, 0.7463], ["O", "2g", 0, 0.5, 0.5184], ["O", "2g", 0, 0.5, 0.9771], ["O", "8l", 0.2281, 0.2693, 0.7462]], "relaxed_in": "r²SCAN", "starting_structure": "a calculated one from the Materials Project"}, "ground_state": {"method": "r²SCAN", "program": "our DFT code", "energy_above_hull_meV_per_atom": 18, "magnetic_order": "none"}, "notes_on_the_results": {"notes": ["The highest energy at which Ba 5p holds most of the states is −10.53 eV, and the next band begins 5.85 eV above that."]}, "run_times": {"this_property": ["Our DFT code, r²SCAN single point with density of states, 2 runs (20 atoms, 75 k-points, 700-point k-mesh for the density of states): 44 to 51 s each on 16 vCPUs (AMD EPYC).", "Of these, the runs added for the analysis of the shells (methods run: r²SCAN) used 14 vCPU-minutes.", "Of these, the runs added for the analysis of the band edges (methods run: r²SCAN) used 12 vCPU-minutes.", "A calculation may also rest on runs that weren't added for it."]}}